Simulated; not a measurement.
{"formula": "CoRhTe6", "space_group": "R-3", "property": "optical response and colour of a metal", "method": {"name": "r²SCAN", "program": "dft", "known_error": "In our tests on 21 metals, its reflectance near 633 nm missed the measured one by 4 percentage points in the median, but by 19 to 28 in copper, TiN and AuAl₂, and in an earlier test by 38 in VN."}, "notes": ["The spectrum is that of independent particles, without local fields or spin–orbit coupling. The free electrons' damping isn't calculated, but taken as 0.1 eV. The transitions between bands are smeared by 0.1 eV, and their lifetimes, which would smooth peaks and dips, are left out.", "A reflectance is a flat surface's at normal incidence, and the colour is that of its mirror reflection in daylight. They and ε are means over polarisations. The film is free-standing and has that mean ε, and the sunlight is AM1.5G. The sphere is far smaller than the wavelength, and a value for a range is a mean over photon energy.", "The lowest plasmon is taken as the first energy at which ε₁ rises through zero with an ε₂ under 2, or under 5 if that zero is sharp. The strongest peak of energy loss can lie far higher. Over 8 eV ε₁ often grazes zero, so the plasmon can be many eV wide, and another zero could have counted. Its energy hasn't been tested against measurement."], "values": {"unscreened_plasma_energy_of_free_electrons_eV": 3.33, "least_unscreened_plasma_energy_over_polarisations_eV": 2.99, "polarisation_of_plasmon_and_onset": "along c", "lowest_plasmon_eV": 18.27, "interband_onset_eV": null, "reflectance_percent": {"450 nm": 62, "550 nm": 62, "633 nm": 61, "650 nm": 61}, "permittivity_at_633_nm": {"ε1": -0.55, "ε2": 30}, "interband_ε2": {"0.5 eV": 68, "0.75 eV": 42, "1 eV": 41, "1.25 eV": 38, "1.5 eV": 32, "2 eV": 29, "3 eV": 18, "5 eV": 3.5}, "plasmonic_quality_−ε1/ε2_at_633_nm": 0.02, "colour_CIELAB": {"L*": 83, "a*": 0, "b*": 0, "C*": 0}, "sunlight_absorbed_by_an_opaque_piece_percent": 38, "daylight_through_a_10_nm_film_percent": 15, "width_of_hyperbolic_range_eV": 0.0, "absorption_of_a_small_sphere_in_water_um2_per_um3": {"400 to 700 nm": 11, "700 to 1350 nm": 3.6}, "mean_interband_ε2_from_800_to_2500_nm": 42}, "structure": {"cell": {"a": 6.512, "c": 15.81}, "sites": [["Co", "3a", 0, 0, 0], ["Rh", "3b", 0, 0, 0.5], ["Te", "18f", 0.0112, 0.317, 0.7495]], "relaxed_in": "r²SCAN", "starting_structure": "a calculated one from the Alexandria database"}, "ground_state": {"method": "r²SCAN", "program": "dft", "energy_above_hull_meV_per_atom": 85, "magnetic_order": "none"}, "notes_on_the_results": {"notes": ["The free electrons' plasma energy is 3.33 eV (3.0 across c and 3.9 along c). The plasmon is given for light polarised along c, where the crystal conducts best. That polarisation's ε₁ first rises through zero at 0.78 eV, but with an ε₂ of 62 that is too damped to count as a plasmon. The lowest zero that is sharp, or has little loss, is the plasmon at 18.27 eV.", "For light polarised along c, the ε₂ of the transitions between bands is already over 1 at 0.3 eV, the lowest energy that is looked at, so no onset is given. A clear window, in which it stays under 1 just above the plasmon, is looked for only where the plasmon lies under 5 eV.", "At 633 nm, by axis, ε is 5.4 + 31i across c and −12 + 28i along c. Depending on the polarisation, it reflects 58% across c and 68% along c, a contrast of 10 points.", "Between 0.5 and 5 eV, a small sphere of it in water absorbs with its most prominent peak at 4.94 eV, where its cross-section for each volume is 139 μm² per μm³ and ε is −2.5 + 3.0i for the polarisation that absorbs most. The sphere's plasmon needs ε₁ near −3.5 and a small ε₂.", "From 5.45 eV to 7.24 eV, ε₁ is negative for one polarisation and positive for another, and that is the widest of several such stretches. But to count as hyperbolic it has to be larger in size than ε₂ in both, and no such range is 0.05 eV wide. Within that stretch it comes nearest at 5.91 eV, where ε is 1.9 + 4.2i across c and −1.6 + 3.4i along c."]}, "run_times": {"this_property": ["r²SCAN single point with independent-particle optics (8 atoms, 7×7×7 k-mesh, 131 bands, k·p interpolation between the k-points): 2.0 min on 4 vCPUs (AMD EPYC)."]}}